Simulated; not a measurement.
{"formula": "Ru2TiGe", "space_group": "Fm-3m", "property": "elastic stiffness", "method": {"name": "r²SCAN, from the stresses under strains of about 2% with the atoms relaxed, at 0 K", "program": "dft", "known_error": "In our tests of r²SCAN on semiconductors and insulators without moments, the bulk modulus was typically 6% from the measured one (167 crystals), and the shear modulus 4%, mostly too high (57)."}, "notes": ["The constants are the independent ones, in Voigt's notation.", "The first three moduli are a polycrystal's, as Hill's means of Reuss's and Voigt's bounds, and they give the sound speeds and the Debye temperature. The hydrostatic bulk modulus is a single crystal's, in the limit of zero pressure. The minimum conductivity is Cahill's estimate of what vibrations alone would carry in the same solid fully disordered, at high temperature, and isn't the crystal's.", "An elastically stable crystal can still have unstable vibrations.", "The remaining notes are on the crystal's structure and ground state.", "In an intermetallic compound, boride, carbide or silicide of a transition metal, the gap in r²SCAN can be too wide as well as too narrow."], "structure": {"cell": {"a": 6.039}, "sites": [["Ru", "8c", 0.25, 0.25, 0.25], ["Ti", "4a", 0, 0, 0], ["Ge", "4b", 0.5, 0.5, 0.5]], "relaxed_in": "r²SCAN", "starting_structure": "a calculated one from the Materials Cloud three-dimensional crystals database, as copied in the data set Massive Atomic Diversity"}, "values": {"bulk_modulus_GPa": 250, "shear_modulus_GPa": 133, "young_modulus_GPa": 339, "poisson_ratio": 0.27, "elastically_stable": true, "elastic_constants_GPa": {"C11": 443, "C12": 153, "C44": 126}, "density_g_per_cm3": 9.73, "hydrostatic_bulk_modulus_GPa": 250, "bulk_modulus_bounds_GPa": [250, 250], "shear_modulus_bounds_GPa": [133, 134], "universal_anisotropy_index": 0.03, "bulk_over_shear_modulus": 1.88, "young_moduli_along_x_y_z_GPa": [365, 365, 365], "linear_compressibilities_along_x_y_z_per_TPa": [1.33, 1.33, 1.33], "longitudinal_sound_speed_km_per_s": 6.63, "transverse_sound_speed_km_per_s": 3.7, "mean_sound_speed_km_per_s": 4.12, "debye_temperature_K": 512, "minimum_lattice_thermal_conductivity_W_per_m_K": 1.4}, "measured": ["Measured: Debye temperature 487 K (polycrystal, calorimetric, low-temperature heat capacity)."], "ground_state": {"method": "r²SCAN", "program": "dft", "energy_above_hull_meV_per_atom": 0, "magnetic_order": "none"}, "run_times": {"this_property": ["r²SCAN relaxation in a fixed cell for the elastic constants, 2 runs (4 atoms, 17×17×17 k-mesh, 3 steps): 11 to 13 s each on one H100 GPU."]}}